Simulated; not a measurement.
{"formula": "Am4CmN5", "space_group": "I4/m", "property": "relaxed structure and formation energy", "method": {"name": "r²SCAN", "program": "dft", "known_error": "On compounds of Pa to Cm in our tests, with or without rVV10, it missed over 50 measured formation enthalpies by 0.07 to 0.08 eV per atom and 147 volumes by 2.2% on average."}, "notes": ["DFT took every step of the relaxation. No distortion of lower symmetry was looked for, except any that an order of spins or orbitals brings, so the crystal may be unstable against one.", "The values with spin–orbit coupling rest on a further run, with no atom moved and the spins started along c. All the others leave it out. With Pa to Cm we haven't tested the coupling's effect on the formation energy against measurement, and it can differ much between functionals and between programs.", "The hull is built from a list of measured and predicted phases of these elements, in the same method. Most of those were relaxed by a learned potential and then loosely by DFT, which in a few left the potential's cell as it was.", "In our tests the cohesive energies of Th to Cm missed by up to 1 eV per atom.", "The density takes Am's mass number as 243.", "The density takes Cm's mass number as 247.", "The states at the Fermi level are averaged over about 0.1 eV.", "A label such as N1 counts that element's sites, in the structure's order.", "Nearly all the compounds of Am and Cm from which the hull is built are copies of like elements' compounds, so a missing competing phase is likelier than usual.", "A partly filled 5f shell has several states in r²SCAN, and a calculation can end in one that is up to 0.1 eV per atom above the lowest, with another gap and another ranking of the magnetic orders. In our tests, r²SCAN's volumes for metals with moments on americium ran from 4 to 15% too large. In our tests against measurement, r²SCAN bound trivalent americium too weakly, by about 0.8 eV for each Am atom, and tetravalent by 0.4. So it can make americium divalent where it really isn't.", "The moments on americium are the spins alone, without the orbital moment. In trivalent americium, the usual kind, the orbital moment cancels the spin, so americium may really have no moment.", "DFT can miss strong correlation in the 5f bands of americium, so the real states at the Fermi level may be quite different.", "r²SCAN can give a metal moments that are too large, or that the real one lacks, and can choose the wrong order."], "caution": "Some of these results are doubtful; see the notes after them.", "structure": {"cell": {"a": 7.914, "c": 5.01}, "sites": [["Am", "8h", 0.1996, 0.4003, 0], ["Cm", "2a", 0, 0, 0], ["N", "2b", 0, 0, 0.5], ["N", "8h", 0.101, 0.6981, 0]], "relaxed_in": "r²SCAN", "before_relaxation": {"source": "a guess, made by putting other elements into another crystal's structure, with its cell estimated from like compounds, by learned potentials and a fit to DFT's volumes", "space_group": "I4", "cell": {"a": 8.06, "c": 4.718}, "sites": [["Am", "8c", 0.0997, 0.3006, 0], ["Cm", "2a", 0, 0, 0.5006], ["N", "2a", 0, 0, 0.0108], ["N", "8c", 0.1008, 0.3025, 0.5139]]}}, "values": {"formation_energy_eV_per_atom": -1.353, "energy_above_hull_meV_per_atom": 2, "cohesive_energy_eV_per_atom": 5.04, "band_gap_eV": 0.0, "states_at_fermi_level_per_eV_per_atom": 0.82, "unenhanced_sommerfeld_coefficient_mJ_per_K2_per_mol_of_atoms": 1.93, "density_g_per_cm3": 13.65, "volume_Å3_per_atom": 15.69, "magnetic_order": "ferromagnetic", "kind_of_order_is_decided_in_this_method": true, "net_moment_μB_per_formula_unit": 31.0, "formation_energy_with_spin_orbit_eV_per_atom": -1.446, "band_gap_with_spin_orbit_eV": 0.0, "states_at_fermi_level_with_spin_orbit_per_eV_per_atom": 1.11, "dimensions_of_bonding": 3, "is_polar": false, "nearest_neighbours_Å": {"Am–N": 2.48, "Cm–N": 2.5}, "neighbours": {"Am": "6 N (1 at 2.48, 4 at 2.50 and 1 at 2.51 Å) [AmN₆ octahedron]", "Cm": "6 N (2 at 2.50 and 4 at 2.52 Å) [CmN₆ octahedron]", "N1": "2 Cm at 2.50 Å and 4 Am at 2.51 Å", "N2": "5 Am (1 at 2.48 and 4 at 2.50 Å) and 1 Cm at 2.52 Å"}, "shortest_distances_of_other_pairs_Å": {"Am–Am": 3.53, "Am–Cm": 3.54}, "lowest_mixture_of_other_formulas": [{"formula": "AmN", "space_group": "Fm-3m", "share_of_atoms": 0.6, "formation_energy_eV_per_atom": -1.298, "structure_is_by_analogy": true}, {"formula": "AmCmN2", "space_group": "R-3m", "share_of_atoms": 0.4, "formation_energy_eV_per_atom": -1.441, "structure_is_by_analogy": true}], "energy_above_that_mixture_meV_per_atom": 2}, "notes_on_the_results": {"notes": ["The crystal's relaxation began in space group I4 with 10 atoms in the primitive cell, and ended within 0.03 Å of the higher symmetry of space group I4/m.", "Through its 6 N, Am shares edges with 9 Am and 3 Cm, and corners with 5 Am (Am–N–Am 179 to 180°) and 1 Cm. Through its 6 N, Cm shares edges with 12 Am, and corners with 4 Am and 2 Cm (Cm–N–Cm 180°).", "The formation energy is relative to distorted double hcp Am (antiferromagnetic in r²SCAN, unlike the real metal), antiferromagnetic distorted double hcp Cm and N₂ molecules.", "No other structure of this formula was found to lie lower.", "Americium and curium have no stable isotopes, so this crystal is radioactive.", "Spin–orbit coupling's change in the states at the Fermi level is so large that it may come from a sharp peak in the density of states, and is then unreliable."]}, "run_times": {"relaxation_and_ground_state": ["r²SCAN single point, 3 runs (10 atoms, spin-polarised): from 77 s to 92 s (both of those: 320 k-points, light settings) on 4 vCPUs (Intel Xeon), summing to 4.2 min.", "r²SCAN single point, 13 runs (spin-polarised): from 9 s (10 atoms, 360 k-points, light settings) to 6.1 min (20 atoms, 180 k-points, light settings) on 16 vCPUs, summing to 14 min.", "r²SCAN relaxation, 4 runs (spin-polarised): from 20 s (10 atoms, 256 k-points, 2 steps) to 1.8 h (20 atoms, 144 k-points, 21 steps) on 16 vCPUs, summing to 1.9 h.", "r²SCAN single point with band energies, 2 runs (10 atoms, 640 k-points, spin-polarised): 55 s (bands at 8 k-points) and 74 s (bands at 194 k-points) on 16 vCPUs (Intel Xeon).", "r²SCAN single point with density of states (10 atoms, 6×6×6 k-mesh, 12×12×12 k-mesh for the density of states, spin-polarised): 41 s on 16 vCPUs (Intel Xeon).", "r²SCAN+SOC single point with density of states (10 atoms, 6×6×6 k-mesh, 12×12×12 k-mesh for the density of states): 4.7 min on 16 vCPUs (Intel Xeon).", "Together these used 37 vCPU-hours."]}}